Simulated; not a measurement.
{"formula": "BaZn(BO3)F", "space_group": "P-6", "property": "lattice thermal conductivity", "of": {"temperature_K": 600}, "method": {"name": "the phonons' Boltzmann equation with three-phonon, four-phonon and isotope scattering, and wave-like tunnelling between branches, on forces from r²SCAN", "program": "The DFT code, phono3py 4.13 and FourPhonon 1.3, with our own scripts for the force constants", "known_error": "In our tests near 300 K, some in PBEsol, crystals that were too anharmonic for this method or had imaginary modes came out at 0.3 to 4 times the measured value."}, "notes": ["Wavevectors q are in the reciprocal axes of the conventional cell.", "The remaining notes are on the crystal's structure and ground state.", "The gap in r²SCAN is typically 20 to 30% too narrow, by our tests."], "caution": "Some of these results are doubtful; see the notes after them.", "values": {"conductivity_W_per_m_K": null}, "structure": {"cell": {"a": 5.062, "c": 4.294}, "sites": [["Ba", "1a", 0, 0, 0], ["Zn", "1d", "1/3", "2/3", 0.5], ["B", "1f", "2/3", "1/3", 0.5], ["O", "3k", 0.3837, 0.074, 0.5], ["F", "1c", "1/3", "2/3", 0]], "relaxed_in": "r²SCAN", "starting_structure": "a measured one from the Crystallography Open Database"}, "ground_state": {"method": "r²SCAN", "program": "dft", "energy_above_hull_meV_per_atom": 8, "magnetic_order": "none"}, "notes_on_the_results": {"notes": ["The conductivity isn't settled, since at 600 K the calculated widths of its phonons are on average 24.9% of their frequencies, counting none as over 100%, and we trust this perturbation theory only up to 8%. Without four-phonon scattering, whose calculated rates are unsure once they are so high, the mean width would be 13.0%. The fitted force constants give no imaginary phonon.", "The solution itself came to 0.91 W/(m K), as a mean over directions. That and the figures below may be far off, and count as no values. In our tests, crystals that were too anharmonic mostly came out at 0.4 to 0.9 times their measured conductivities, but CuI at 4 times. The force constants were fitted to the forces in 178 randomly displaced supercells, with Born charges found by perturbation theory with r²SCAN.", "By direction, the solution came to 0.85 W/(m K) in the plane of a and b, and 1.03 along c.", "The heat capacity is 2.71 MJ/(m³ K). In displacements as large as classical thermal motion's, the cubic forces are 23% of the harmonic ones. The strongest bonds set that figure, which says little of a loosely held atom. Over all the modes, most of which carry little heat, the phonons' widths are on average 24.9% of their frequencies, and would be 13.0% without four-phonon scattering. Four-phonon collisions make 42% of the scattering of those that carry the heat.", "Half of the heat is carried by phonons below 56 cm⁻¹, and nine tenths below 255, in a spectrum that reaches 1345 and whose widest gap runs from 950 to 1248. Half is carried by free paths of over 2.1 nm, in modes that hold 0.92% of the heat capacity. Half is carried by phonons that are faster than 2.2 km/s, and half by those that live longer than 0.85 ps. These medians follow whichever modes still carry the heat, so more scattering can raise them.", "By frequency, in steps of 50 cm⁻¹ from zero, the shares of the heat are 47, 21, 8, 6, 8, 3 and 3%, with 5% above 350. By branch, counted from the lowest at each wavevector, the first 6 carry 23, 20, 25, 1, 1 and 6%, and the other 15 together 24%.", "These are the 8 modes with the largest shares of the heat on this mesh of 1,573 wavevectors, each with its number of equivalent wavevectors, its frequency, speed and lifetime, and their joint share: branch 3 at q = (1/11, 0, 1/13), ×12, 45 cm⁻¹, 4.8 km/s, 2.0 ps, 5.5%; branch 1 at q = (1/11, 0, 0), ×6, 16 cm⁻¹, 2.2 km/s, 14 ps, 5.1%; branch 3 at q = (0, 0, 1/13), ×2, 30 cm⁻¹, 5.0 km/s, 8.7 ps, 4.8%; branch 2 at q = (1/11, 0, 1/13), ×12, 25 cm⁻¹, 2.7 km/s, 4.3 ps, 3.7%; branch 3 at q = (1/11, 0, 0), ×6, 37 cm⁻¹, 5.2 km/s, 1.8 ps, 3.6%; branch 1 at q = (1/11, 0, 1/13), ×12, 23 cm⁻¹, 2.5 km/s, 3.7 ps, 2.7%; branch 2 at q = (0, 0, 1/13), ×2, 13 cm⁻¹, 2.2 km/s, 21 ps, 2.2%; branch 1 at q = (0, 0, 1/13), ×2, 13 cm⁻¹, 2.2 km/s, 21 ps, 2.2%. The modes nearest Γ also stand for the longer waves that the mesh misses, so their shares, and those of the lowest frequencies, depend on the mesh. The four-phonon rates are sampled at random, so the lifetime and share of a mode that is scattered mostly that way can be far off.", "It would be 43% higher without four-phonon scattering, 1% higher with one isotope of each element, and the same by relaxation times, which treat every collision as resisting the flow. Tunnelling between modes gives 53% of it, or 0.48 W/(m K), which is left out of the shares of the heat above. Our own correction for the longest sound waves, which phono3py's mesh samples poorly, gives 6% of the conductivity. In grains of 100 nm, whose walls scatter every phonon, it is 0.87 W/(m K), or 96% as much. Of the heat in those grains, tunnelling aside, half is carried below 63 cm⁻¹ and nine tenths below 263, and the lowest three branches carry 65%. With the bulk crystal's tunnelling, the conductivity within such a grain is 0.82 W/(m K) along a, 0.82 along b and 0.97 along c. Tunnelling isn't calculated again for the mean values without four-phonon scattering, with one isotope of each element and in grains, but is held at 0.48 W/(m K).", "By the fitted force constants, the lowest optical mode at Γ is 119 cm⁻¹, moving the atoms mostly perpendicular to c, with 50% of its kinetic energy on Ba, 22% on Zn, 14% on F and 12% on O; and the lowest mode of the waves that double the cell, at A, is 48 cm⁻¹, with 44% of its kinetic energy on Ba, 33% on F and 23% on O.", "At 600 K its phonons are strongly damped. Heat then also shifts their frequencies, which is left out, and can change the value by a third or more.", "A separate calculation of its harmonic spectrum, by frozen waves, found no imaginary mode at its own wavevectors."]}, "run_times": {"this_property": ["Drawing of randomly displaced supercells: 1 s on 4 vCPUs (Intel Xeon).", "r²SCAN single point, 182 runs: from 5 s (21 atoms, 12 k-points) to 21 s (35 atoms, 12 k-points) on 4 vCPUs (AMD EPYC), summing to 38 min.", "r²SCAN DFPT permittivity and Born charges with their ground state (7 atoms, 150 k-points, further k-points of its own for the field's response): 13 s on 4 vCPUs (AMD EPYC).", "phono3py and FourPhonon, phonon Boltzmann transport with three-phonon scattering and randomly sampled four-phonon processes, after a fit of force constants to given forces (7 atoms, 1,573 three-phonon q-points): 4.1 min on 16 vCPUs (Intel Xeon).", "Together these used 3.6 vCPU-hours."]}}